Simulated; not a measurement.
{"formula": "PrAuSb2", "space_group": "P4/nmm", "property": "core-level shift in X-ray photoemission", "of": {"line": "Pr 3d", "reference": "fcc praseodymium, in space group 225"}, "method": {"name": "r²SCAN without spin–orbit coupling, with a core electron lifted to the Fermi level on one atom in a supercell of 64 atoms, and the valence electrons relaxed (ΔSCF). Our own script subtracts the reference crystal's result", "program": "VASP 6.6.1", "known_error": "We have set no line of Pr against a measurement, and it may miss by more than other elements' did. In our tests on 43 lines of metals it missed the measured shifts by 0.3 eV on average, and Pd's and Pt's in intermetallics were about 0.6 too high."}, "notes": ["The 4f shell of Pr is frozen as in the trivalent ion, so it neither screens a hole nor couples to it. A real line is a multiplet, and lies several eV away if the ion has another valence.", "A positive shift is a higher binding energy than the reference's. The initial-state part is from the level's depth in the ground state, and the screening part is positive where the hole is screened less well than in the reference. Satellites, vibrations and surfaces are left out.", "The level's depth is from the crystal's own cell, and the screening part from two runs of the supercell with the same settings, with the hole and without. There the hole's atom is a species of its own, and the others may have softer PAW files.", "The reference was calculated at its structure as relaxed in r²SCAN.", "The remaining notes are on the crystal's structure and ground state.", "Pr is calculated as trivalent, with its 4f electrons held in the core, so their moment and levels are left out. Its PAW file is pslibrary's, regenerated with an added f projector that was set by agreement with VASP.", "The ground state's values with spin–orbit coupling are our DFT code's without it, plus the changes that VASP finds in r²SCAN, since our DFT code can't add it with our PAW files that hold 4f electrons in the core."], "values": {"binding_energy_shift_eV": 0.66, "initial_state_part_eV": 0.2, "screening_part_eV": 0.46, "counted_from": "the Fermi level", "reference_counted_from": "the Fermi level"}, "structure": {"origin_choice": 2, "cell": {"a": 4.403, "c": 10.494}, "sites": [["Pr", "2c", 0.25, 0.25, 0.2564], ["Au", "2a", 0.75, 0.25, 0], ["Sb", "2b", 0.75, 0.25, 0.5], ["Sb", "2c", 0.25, 0.25, 0.8286]], "relaxed_in": "r²SCAN+rVV10", "starting_structure": "a calculated one from the Materials Project"}, "ground_state": {"method": "r²SCAN+rVV10", "program": "our DFT code", "energy_above_hull_meV_per_atom": 31, "magnetic_order_without_4f_moments": "none"}, "notes_on_the_results": {"notes": ["Only the shift is given, since we have no measured line of the reference to set a scale."]}, "run_times": {"this_property": ["VASP, r²SCAN ground state with its core levels, 2 runs: 20 s (1 atom, 18×18×18 k-mesh) and 2.1 min (8 atoms, 432 k-points) on 16 vCPUs.", "VASP, r²SCAN ΔSCF core-level binding energy from a ground state and a core-hole run, 2 runs: 2.3 min (27 atoms, 3×3×3 k-mesh) and 12 min (64 atoms, 16 k-points) on 16 vCPUs (AMD EPYC).", "Together these used 4.5 vCPU-hours.", "Its runs, timed or not, include those on its reference."]}}